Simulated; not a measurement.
{"molecule": "ZrCl(OMe)3", "what": "How chlorotrimethoxozirconium ionises, takes up an electron and breaks into ions, in the gas", "formula": "C3H9ClO3Zr", "ligands": {"OMe": "methoxo"}, "about": "Each species is calculated as one molecule in vacuum, in its lowest form found. Molecules are chosen to fill series, and some have never been made.", "series": ["The ions of MCl(OMe)3, in the gas", "The ions of Zr(OMe)3X, in the gas", "The ions of ZrClX3, in the gas", "The ions of ZrCl₄₋ₙ(OMe)ₙ, in the gas", "The ions of ZrCl(OMe)ₙ, in the gas", "Ions by the loss of Cl from MCl(OMe)3, in the gas", "Ions by the loss of X from Zr(OMe)3X, in the gas", "Ions by the loss of Cl from ZrClX3, in the gas", "Ions by the loss of Cl from ZrCl₄₋ₙ(OMe)ₙ, in the gas", "Ions by the loss of Cl from ZrCl(OMe)ₙ, in the gas", "Ions by the loss of OMe from MCl(OMe)3, in the gas", "Ions by the loss of OMe from Zr(OMe)3X, in the gas", "Ions by the loss of X from ZrClX3, in the gas", "Ions by the loss of OMe from ZrCl₄₋ₙ(OMe)ₙ, in the gas", "Ions by the loss of OMe from ZrCl(OMe)ₙ, in the gas"], "method": {"program": "PySCF 2.15.1, with density fitting. Our own code converges most of its orbitals, by direct minimisation, moves the atoms, and does some of its sums in a faster order.", "structures": "Relaxed in ωB97X-D3(BJ) and def2-TZVP (def2-SVP on C and H past 12 atoms), with core potentials beyond Kr, and with diffuse s and p functions for an anion. Differences of its forces gave the harmonic vibrations. Hirshfeld's charges and spins rest on spherical, spin-restricted Hartree–Fock atoms in their ground configurations, with fractional fillings.", "search": "A neutral's shapes, conformers and spins were searched with the learned potential OrbMol-v2, and then with DFT. Each ion was relaxed in its likely spins, first in def2-SVP, from the neutral's structure, from forms that the potential proposed and, with up to 8 atoms, from stretched and bent ones. It's the lowest form that any start reached, even if its bonds changed. Other isomers weren't searched for, and may lie lower.", "energies": "Differences of single points on those structures, with all electrons and scalar relativity (X2C), in x2c-TZVPPall with diffuse s, p and d functions (on H, x2c-TZVPall with a diffuse s). Each electronic state is the lowest found in ωB97X-D3(BJ), and the other methods start from it. Open shells are unrestricted, and so is a singlet where that was found to lower it. The main method is ωB97M-V, whose VV10 term is added after convergence, and B2GP-PLYP is a double hybrid. Each species has the spin that is lowest in ωB97M-V, unless all three other functionals put another lower. PBE0, and r²SCAN more so, tend to spread a hole or an extra electron too widely, which makes such ions too stable. An anion counts only if it holds its electron, in ωB97M-V and at its own structure, since the energy of one that doesn't depends on the basis.", "shared_terms": "Every method's value includes the same spin–orbit shift, from two-component X2C with Boettger's screening, in a split-valence basis, with 30% exact and 70% non-collinear Slater exchange, whose spin part is scaled where a transition metal's spin would otherwise change. In tests that scaling itself lowered a state by up to 0.14 eV (2% of an ionisation energy), and which states had it isn't recorded. The shift can also miss much of a degenerate level's lowering, which matters most in small radicals of heavy metals. Adiabatic values and thresholds are for 0 K, with the same unscaled zero-point energies. Vertical ones have none. An affinity is positive where the anion lies below the neutral.", "neutrals_whose_search_was_refined_in_PBE0-D3(BJ)_in_dft": ["ZrCl(OMe)3", "Zr(OMe)3", "ZrCl(OMe)2", "OCH3"]}, "checks_against_measurements": ["On 24 measured vertical ionisation energies of transition metals' compounds (d⁰ and d¹⁰ halides and oxides, metallocenes and two carbonyls), ωB97M-V is off by a mean of 0.22 eV (2.3%), which passes the limit of 5% that was set beforehand, as do its trends. It had no case like this one, so this counts as unchecked.", "On 23 measured adiabatic ionisation energies of transition metals' compounds (small oxides, carbonyls, Cp compounds and three monofluorides), ωB97M-V is off by a mean of 0.22 eV (2.9%), which passes the limit of 5% that was set beforehand, as do its trends. It had no case like this one, so this counts as unchecked.", "On 36 measured adiabatic electron affinities of transition metals' compounds (mostly oxides and carbonyls, with only two halides), ωB97M-V is off by a mean of 0.20 eV (9.8%), which passes the limit of 12% that was set beforehand, as do its trends. It had no case like this one, so this counts as unchecked.", "On 14 measured vertical detachment energies (two thirds of them of metal halides' closed-shell anions), ωB97M-V is off by a mean of 0.13 eV (2.7%), but that is too few to judge. It gave no value for 1 more. Its mean signed error is -2.0%, and its largest is 0.22 eV. Its differences between related molecules are 17% off, and 5 of the 5 that are clearly not zero have the right sign. The other methods' mean errors are PBE0-D3(BJ) 11.1% on 14, r²SCAN-D4 15.0% on 14, B2GP-PLYP-D3(BJ) 5.4% on 14, CCSD(T) 1.2% on 14.", "On 16 measured thresholds of dissociative ionisation (of halomethanes, three hydrides and three carbonyls), ωB97M-V is off by a mean of 0.25 eV (2.1%), which passes the limit of 3% that was set beforehand, as do its trends. It had no case like this one, so this counts as unchecked.", "Vertical affinities and the other thresholds have no check of their own."], "check_of_the_search": "120 of these molecules, of up to 25 atoms, were drawn at random and calculated again from other starts, with twice the search. Of 63 main-group ones, 59 kept their ionisation energies and adiabatic affinity within 0.05 eV (about 0.5% of an ionisation energy), and in 1 a value changed by over 0.2 eV or only one search found the ion. Of 57 with a transition metal, 54 kept their ionisation energies and adiabatic affinity within 0.05 eV (about 0.5% of an ionisation energy), and in none a value changed by over 0.2 eV or only one search found the ion.", "check_in_a_second_code": "Psi4 1.11 repeated ωB97M-V's single points for 56 small molecules drawn at random, from its own first guess and with no search for the electronic state. Of 99 adiabatic ionisation energies and affinities, 88 agree within 0.02 eV (about 0.2% of an ionisation energy, or 1% of an affinity), and 9 differ by over 0.1 eV. In 8 of those Psi4's total energies are the higher, as they would be if it stopped in a higher state. The median difference is 0.3 meV. ", "ionisation": {"vertical_ionisation_energy": {"eV": {"ωB97M-V": 10.21, "PBE0-D3(BJ)": 9.62, "r²SCAN-D4": 9.18, "B2GP-PLYP-D3(BJ)": 9.97}, "agreement": "They agree on its sign, and span 1.03 eV (10% of ωB97M-V's).", "of_which_eV": {"spin–orbit": 0.0}}, "adiabatic_ionisation_energy": {"eV": {"ωB97M-V": 9.46, "PBE0-D3(BJ)": 9.29, "r²SCAN-D4": 9.14, "B2GP-PLYP-D3(BJ)": 9.52}, "agreement": "They agree on its sign, and span 0.38 eV (4% of ωB97M-V's).", "of_which_eV": {"zero-point": -0.07, "spin–orbit": 0.0}}, "the_ion's_relaxation_from_the_neutral's_structure_in_ωB97M-V_eV": -0.69, "the_orbital_that_is_emptied_in_ωB97M-V": {"percent_on": {"O 2p": 78, "H 1s": 14, "C 2p": 6}, "rms_radius_Å": 2.5, "without_that_electron_it_is_a": "doublet"}}, "attachment": {"adiabatic_electron_affinity": {"eV": {"ωB97M-V": -0.02, "PBE0-D3(BJ)": -0.02, "r²SCAN-D4": 0.07, "B2GP-PLYP-D3(BJ)": -0.13}, "agreement": "They disagree on its sign, and span 0.20 eV.", "of_which_eV": {"zero-point": 0.06, "spin–orbit": 0.0}}, "anion's_vertical_detachment_energy": {"eV": {"ωB97M-V": 1.43, "PBE0-D3(BJ)": 1.43, "r²SCAN-D4": 1.42, "B2GP-PLYP-D3(BJ)": 1.35}, "agreement": "They agree on its sign, and span 0.08 eV (6% of ωB97M-V's).", "of_which_eV": {"spin–orbit": 0.0}}, "the_extra_electron's_orbital_in_the_relaxed_anion_in_ωB97M-V": {"percent_on": {"Zr 4d": 63, "Zr 5s": 28}, "rms_radius_Å": 1.9, "without_that_electron_it_is_a": "singlet"}, "notes": ["At the neutral's structure, ZrCl(OMe)3⁻ isn't bound in these calculations, so no vertical affinity is given.", "In ωB97M-V the anion lies above the neutral and a free electron, so it's at best metastable.", "With its dipole of 3.7 D in ωB97M-V, the neutral may hold an electron very weakly at its own structure, farther out than these bases reach."]}, "breaking": {"a_threshold_is": "The least energy that an electron has to bring, for two parts at rest in their lowest forms. An ion can appear later than that, since no barrier or rate of breaking is calculated, and attachment happens only at the molecule's resonances, which aren't calculated either. A negative threshold means that the step gives out energy. To break a bond into neutrals or an ion pair, an electron usually has to excite the molecule first, which can take several eV more than the energy given. Only the breaks that are listed were calculated, and another, such as one within a ligand or the loss of H2 or HX, may need less.", "breaks": [{"parts": [{"species": "Zr(OMe)3", "name": "trimethoxozirconium", "spins": {"Zr(OMe)3": "doublet", "Zr(OMe)3⁺": "singlet", "Zr(OMe)3⁻": "singlet"}, "in_ωB97M-V_eV": {"adiabatic ionisation energy": 5.87, "adiabatic electron affinity": 0.25}}, {"species": "Cl", "name": "chlorine atom", "spins": {"Cl": "doublet", "Cl⁺": "triplet", "Cl⁻": "singlet"}, "in_ωB97M-V_eV": {"adiabatic ionisation energy": 12.99, "adiabatic electron affinity": 3.59}}], "thresholds": [{"bond dissociation energy at 0 K": "ZrCl(OMe)3 → Zr(OMe)3 + Cl", "eV": {"ωB97M-V": 5.2, "PBE0-D3(BJ)": 5.13, "r²SCAN-D4": 5.17, "B2GP-PLYP-D3(BJ)": 5.22}, "agreement": "They agree on its sign, and span 0.09 eV (2% of ωB97M-V's).", "of_which_eV": {"zero-point": -0.05, "spin–orbit": -0.04}}, {"dissociative ionisation": "e⁻ + ZrCl(OMe)3 → Zr(OMe)3⁺ + Cl + 2 e⁻", "eV": {"ωB97M-V": 11.07, "PBE0-D3(BJ)": 11.0, "r²SCAN-D4": 11.03, "B2GP-PLYP-D3(BJ)": 11.04}, "agreement": "They agree on its sign, and span 0.07 eV (1% of ωB97M-V's).", "of_which_eV": {"zero-point": 0.0, "spin–orbit": -0.04}, "dissociation_energy_of_ZrCl(OMe)3⁺_into_these_in_ωB97M-V_eV": 1.62}, {"dissociative ionisation": "e⁻ + ZrCl(OMe)3 → Zr(OMe)3 + Cl⁺ + 2 e⁻", "eV": {"ωB97M-V": 18.18, "PBE0-D3(BJ)": 18.1, "r²SCAN-D4": 18.2, "B2GP-PLYP-D3(BJ)": 18.11}, "agreement": "They agree on its sign, and span 0.10 eV (1% of ωB97M-V's).", "of_which_eV": {"zero-point": -0.05, "spin–orbit": -0.01}, "dissociation_energy_of_ZrCl(OMe)3⁺_into_these_in_ωB97M-V_eV": 8.73}, {"dissociative attachment": "e⁻ + ZrCl(OMe)3 → Zr(OMe)3⁻ + Cl", "eV": {"ωB97M-V": 4.94, "PBE0-D3(BJ)": 4.92, "r²SCAN-D4": 5.0, "B2GP-PLYP-D3(BJ)": 4.92}, "agreement": "They agree on its sign, and span 0.08 eV (2% of ωB97M-V's).", "of_which_eV": {"zero-point": -0.11, "spin–orbit": -0.04}, "dissociation_energy_of_ZrCl(OMe)3⁻_into_these_in_ωB97M-V_eV": 4.92}, {"dissociative attachment": "e⁻ + ZrCl(OMe)3 → Zr(OMe)3 + Cl⁻", "eV": {"ωB97M-V": 1.61, "PBE0-D3(BJ)": 1.61, "r²SCAN-D4": 1.6, "B2GP-PLYP-D3(BJ)": 1.71}, "agreement": "They agree on its sign, and span 0.11 eV (7% of ωB97M-V's).", "of_which_eV": {"zero-point": -0.05, "spin–orbit": 0.0}, "dissociation_energy_of_ZrCl(OMe)3⁻_into_these_in_ωB97M-V_eV": 1.59}, {"ion pair": "e⁻ + ZrCl(OMe)3 → Zr(OMe)3⁺ + Cl⁻ + e⁻", "eV": {"ωB97M-V": 7.49, "PBE0-D3(BJ)": 7.48, "r²SCAN-D4": 7.46, "B2GP-PLYP-D3(BJ)": 7.53}, "agreement": "They agree on its sign, and span 0.07 eV (1% of ωB97M-V's).", "of_which_eV": {"zero-point": 0.0, "spin–orbit": 0.0}}]}, {"parts": [{"species": "ZrCl(OMe)2", "name": "chlorodimethoxozirconium", "spins": {"ZrCl(OMe)2": "doublet", "ZrCl(OMe)2⁺": "singlet", "ZrCl(OMe)2⁻": "singlet"}, "in_ωB97M-V_eV": {"adiabatic ionisation energy": 6.49, "adiabatic electron affinity": 0.56}}, {"species": "OCH3", "name": "methoxy radical", "spins": {"OCH3": "doublet", "OCH3⁺": "singlet", "OCH3⁻": "singlet"}, "in_ωB97M-V_eV": {"adiabatic ionisation energy, to OCH3⁺ (rearranged)": 7.17, "adiabatic electron affinity": 1.46}, "notes": ["OCH3⁺ has 1 stretched or broken C–H bond (1.89 Å) and 1 new O–H contact at a bonding distance (0.98 Å).", "In the search's def2-SVP, the lowest form with the neutral's bonds is a triplet 3.5 eV higher, which may not be a minimum."]}], "thresholds": [{"bond dissociation energy at 0 K": "ZrCl(OMe)3 → ZrCl(OMe)2 + OCH3", "eV": {"ωB97M-V": 4.84, "PBE0-D3(BJ)": 4.69, "r²SCAN-D4": 4.67, "B2GP-PLYP-D3(BJ)": 4.97}, "agreement": "They agree on its sign, and span 0.30 eV (6% of ωB97M-V's).", "of_which_eV": {"zero-point": -0.14, "spin–orbit": 0.0}}, {"dissociative ionisation": "e⁻ + ZrCl(OMe)3 → ZrCl(OMe)2⁺ + OCH3 + 2 e⁻", "eV": {"ωB97M-V": 11.33, "PBE0-D3(BJ)": 11.15, "r²SCAN-D4": 11.1, "B2GP-PLYP-D3(BJ)": 11.39}, "agreement": "They agree on its sign, and span 0.29 eV (3% of ωB97M-V's).", "of_which_eV": {"zero-point": -0.1, "spin–orbit": 0.0}, "dissociation_energy_of_ZrCl(OMe)3⁺_into_these_in_ωB97M-V_eV": 1.87}, {"dissociative ionisation": "e⁻ + ZrCl(OMe)3 → ZrCl(OMe)2 + OCH3⁺ (rearranged) + 2 e⁻", "eV": {"ωB97M-V": 12.02, "PBE0-D3(BJ)": 12.06, "r²SCAN-D4": 12.11, "B2GP-PLYP-D3(BJ)": 12.14}, "agreement": "They agree on its sign, and span 0.12 eV (1% of ωB97M-V's).", "of_which_eV": {"zero-point": -0.03, "spin–orbit": 0.0}, "dissociation_energy_of_ZrCl(OMe)3⁺_into_these_in_ωB97M-V_eV": 2.56}, {"dissociative attachment": "e⁻ + ZrCl(OMe)3 → ZrCl(OMe)2⁻ + OCH3", "eV": {"ωB97M-V": 4.28, "PBE0-D3(BJ)": 4.23, "r²SCAN-D4": 4.25, "B2GP-PLYP-D3(BJ)": 4.39}, "agreement": "They agree on its sign, and span 0.16 eV (4% of ωB97M-V's).", "of_which_eV": {"zero-point": -0.18, "spin–orbit": 0.0}, "dissociation_energy_of_ZrCl(OMe)3⁻_into_these_in_ωB97M-V_eV": 4.26}, {"dissociative attachment": "e⁻ + ZrCl(OMe)3 → ZrCl(OMe)2 + OCH3⁻", "eV": {"ωB97M-V": 3.38, "PBE0-D3(BJ)": 3.32, "r²SCAN-D4": 3.28, "B2GP-PLYP-D3(BJ)": 3.47}, "agreement": "They agree on its sign, and span 0.19 eV (6% of ωB97M-V's).", "of_which_eV": {"zero-point": -0.17, "spin–orbit": 0.0}, "dissociation_energy_of_ZrCl(OMe)3⁻_into_these_in_ωB97M-V_eV": 3.36}, {"ion pair": "e⁻ + ZrCl(OMe)3 → ZrCl(OMe)2⁺ + OCH3⁻ + e⁻", "eV": {"ωB97M-V": 9.87, "PBE0-D3(BJ)": 9.78, "r²SCAN-D4": 9.72, "B2GP-PLYP-D3(BJ)": 9.89}, "agreement": "They agree on its sign, and span 0.17 eV (2% of ωB97M-V's).", "of_which_eV": {"zero-point": -0.13, "spin–orbit": 0.0}}]}], "notes": ["In ωB97M-V the lowest dissociative ionisation here is e⁻ + ZrCl(OMe)3 → Zr(OMe)3⁺ + Cl + 2 e⁻, at 11.07 eV. It's the lowest in the other methods too.", "In ωB97M-V the lowest dissociative attachment here is e⁻ + ZrCl(OMe)3 → Zr(OMe)3 + Cl⁻, at 1.61 eV. It's the lowest in the other methods too."]}, "structures": [{"species": "ZrCl(OMe)3", "spin": "singlet", "in_ωB97X-D3(BJ)": {"parts": [{"part": "Zr", "count": 1, "Hirshfeld_charge_e": 0.81}, {"part": "Cl", "count": 1, "distances_Å": {"Zr–Cl": 2.39}, "Hirshfeld_charge_e": -0.27}, {"part": "OMe", "count": 3, "distances_Å": {"Zr–O": 1.911}, "Hirshfeld_charge_e": -0.18}], "angles_degrees": {"Cl–Zr–O": [109], "O–Zr–O": [110]}, "zero_point_energy_eV": 3.436, "atoms_Å": "Zr 0.000 0.000 0.000; Cl -1.406 -1.290 1.439; C -0.971 -0.299 -3.148; O -0.600 -0.201 -1.803; H -1.213 0.697 -3.558; H -0.152 -0.734 -3.746; H -1.860 -0.944 -3.253; C 3.140 -1.022 0.208; O 1.799 -0.625 0.157; H 3.780 -0.182 0.528; H 3.481 -1.364 -0.784; H 3.265 -1.850 0.926; C -0.097 3.207 0.806; O -0.090 1.841 0.509; H 0.920 3.554 1.060; H -0.460 3.791 -0.058; H -0.759 3.408 1.666"}}, {"species": "ZrCl(OMe)3⁺", "spin": "doublet", "⟨S²⟩_in_ωB97M-V": 0.75, "starts_relaxed": {"by the learned potential": 32, "by DFT": 3}, "in_ωB97X-D3(BJ)": {"parts": [{"part": "Zr", "count": 1, "Hirshfeld_charge_e": 0.91, "Hirshfeld_spin": 0.01}, {"part": "Cl", "count": 1, "distances_Å": {"Zr–Cl": 2.332}, "Hirshfeld_charge_e": -0.16, "Hirshfeld_spin": 0.0}, {"part": "OMe", "count": 1, "distances_Å": {"Zr–O": 2.214}, "Hirshfeld_charge_e": 0.37, "Hirshfeld_spin": 0.96}, {"part": "OMe", "count": 2, "distances_Å": {"Zr–O": 1.868}, "Hirshfeld_charge_e": -0.06, "Hirshfeld_spin": 0.02}], "angles_degrees": {"Cl–Zr–O": [101, 114], "O–Zr–O": [106, 115]}, "zero_point_energy_eV": 3.364, "atoms_Å": "Zr 0.000 0.000 0.000; Cl -1.709 -1.391 0.764; C -1.308 -0.622 -2.992; O -0.399 -0.017 -2.178; H -1.801 0.186 -3.589; H -0.736 -1.145 -3.798; H -2.028 -1.274 -2.475; C 3.022 -1.141 0.570; O 1.712 -0.717 0.209; H 3.539 -0.329 1.101; H 3.577 -1.396 -0.345; H 2.950 -2.027 1.217; C -0.185 3.070 1.141; O -0.179 1.776 0.547; H 0.802 3.281 1.577; H -0.413 3.815 0.365; H -0.957 3.104 1.923"}}, {"species": "ZrCl(OMe)3⁻", "spin": "doublet", "⟨S²⟩_in_ωB97M-V": 0.75, "starts_relaxed": {"by the learned potential": 32, "by DFT": 3}, "in_ωB97X-D3(BJ)": {"parts": [{"part": "Zr", "count": 1, "Hirshfeld_charge_e": 0.48, "Hirshfeld_spin": 0.88}, {"part": "Cl", "count": 1, "distances_Å": {"Zr–Cl": 2.533}, "Hirshfeld_charge_e": -0.4, "Hirshfeld_spin": 0.03}, {"part": "OMe", "count": 3, "distances_Å": {"Zr–O": 1.997}, "Hirshfeld_charge_e": -0.37, "Hirshfeld_spin": 0.03}], "angles_degrees": {"Cl–Zr–O": [88, 89, 154], "O–Zr–O": [95, 100, 153]}, "zero_point_energy_eV": 3.376, "atoms_Å": "Zr 0.000 0.000 0.000; Cl -2.360 0.897 0.206; C -1.250 -0.494 -2.942; O -0.467 -0.683 -1.817; H -0.767 0.193 -3.670; H -1.431 -1.454 -3.470; H -2.237 -0.061 -2.680; C 2.375 -1.439 1.524; O 1.507 -1.230 0.462; H 2.483 -0.531 2.153; H 3.387 -1.720 1.163; H 2.024 -2.261 2.183; C 0.314 2.721 1.729; O 0.578 1.444 1.267; H -0.767 2.962 1.666; H 0.624 2.837 2.789; H 0.862 3.492 1.144"}}], "run_times": ["ωB97X-D3(BJ) relaxations of a neutral species, with its vibrations, and its single points in four functionals and with spin–orbit coupling, and its ions at that structure, its Hartree–Fock orbitals and its dipole in small fields, in PySCF, 3 runs (12 to 17 atoms): 921 to 1,199 s each on 8 vCPUs (AMD EPYC, Intel Xeon).", "search over the ions' shapes, conformers and spins, with the learned potential OrbMol-v2, 4 runs (5 to 17 atoms): 34 to 126 s each on 4 vCPUs (AMD EPYC).", "ωB97X-D3(BJ) relaxations of a cation, with its vibrations, and its single points in four functionals and with spin–orbit coupling, in PySCF, 3 runs (12 to 17 atoms): 540 to 2,364 s each on 8 vCPUs (AMD EPYC).", "ωB97X-D3(BJ) relaxations of an anion, with its vibrations, and its single points in four functionals and with spin–orbit coupling, in PySCF, 3 runs (12 to 17 atoms): 777 to 2,020 s each on 8 vCPUs (AMD EPYC, Intel Xeon).", "ωB97X-D3(BJ) relaxations of a neutral species, with its vibrations, and its single points in four functionals and with spin–orbit coupling, and its ions at that structure, its Hartree–Fock orbitals and its dipole in small fields, in PySCF, 2 runs (1 to 5 atoms): 20 to 64 s each on 4 vCPUs (AMD EPYC).", "ωB97X-D3(BJ) relaxations of a cation, with its vibrations, and its single points in four functionals and with spin–orbit coupling, in PySCF, 2 runs (1 to 5 atoms): 14 to 71 s each on 4 vCPUs (AMD EPYC).", "ωB97X-D3(BJ) relaxations of an anion, with its vibrations, and its single points in four functionals and with spin–orbit coupling, in PySCF, 2 runs (1 to 5 atoms): 13 to 70 s each on 4 vCPUs (AMD EPYC)."]}